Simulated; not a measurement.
{"formula": "Sc2Ag3Zn4", "space_group": "P-3m1", "property": "electric field gradients and quadrupole couplings", "method": {"name": "r²SCAN", "program": "dft", "known_error": "In our tests on 74 crystals, 83 quadrupole couplings of various elements lay typically 10% from the measured ones, and within 25% four times in five, though small ones can be far off."}, "notes": ["The gradients are for atoms at rest. Vzz is the tensor's principal value of largest size. A coupling is the size of eQVzz/h, for the isotope's tabulated quadrupole moment Q (Stone, IAEA, INDC(NDS)-0833, 2021). A site's number counts its element's sites in the structure's order."], "caution": "Some of these results are doubtful; see the notes after them.", "structure": {"cell": {"a": 4.536, "c": 8.405}, "sites": [["Sc", "2d", "1/3", "2/3", 0.2265], ["Ag", "1a", 0, 0, 0], ["Ag", "2d", "1/3", "2/3", 0.5787], ["Zn", "2c", 0, 0, 0.3499], ["Zn", "2d", "1/3", "2/3", 0.8994]], "relaxed_in": "r²SCAN", "starting_structure": "a calculated one from the Alexandria database"}, "values": {"sites": {"Sc": {"Vzz_1e21_V_per_m2": -0.12, "asymmetry": 0.0, "Vzz_axis": "along c (along its bonds to Ag and Zn)", "isotope": "45Sc", "quadrupole_coupling_size_MHz": 0.635, "highest_NQR_line_MHz": 0.136}, "Ag1": {"Vzz_1e21_V_per_m2": 5.07, "asymmetry": 0.0}, "Ag2": {"Vzz_1e21_V_per_m2": 1.24, "asymmetry": 0.0}, "Zn1": {"Vzz_1e21_V_per_m2": 2.3, "asymmetry": 0.0, "isotope": "67Zn", "quadrupole_coupling_size_MHz": 6.8, "highest_NQR_line_MHz": 2.04}, "Zn2": {"Vzz_1e21_V_per_m2": -0.64, "asymmetry": 0.0, "isotope": "67Zn", "quadrupole_coupling_size_MHz": 1.88, "highest_NQR_line_MHz": 0.564}}}, "ground_state": {"method": "r²SCAN", "program": "dft", "energy_above_hull_meV_per_atom": 59, "magnetic_order": "none"}, "notes_on_the_results": {"notes": ["At Ag1, Ag2, Zn1 and Zn2, a coarser mesh of k-points may change the gradient by up to a quarter, or by 0.04 × 10²¹ V/m² where it is small."]}, "run_times": {"this_property": ["r²SCAN single point with electric field gradients, 2 runs (9 atoms): 10 s (1,536 k-points) and 19 s (3,087 k-points) on 16 vCPUs (AMD EPYC)."]}}